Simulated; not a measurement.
{"formula": "Cu2HgSiTeS3", "space_group": "Cm", "property": "point defect", "of": {"defect": "N on S's site", "site": ["S", "2a", 0.8876, 0, 0.7272]}, "method": {"name": "HSE06 supercell at one k-point, with the atoms held where r²SCAN left them after a search in PBEsol, and corrected for its size", "program": "VASP 6.6.1, with our DFT code for the band gap and the permittivities, our DFT code for the step to the valence-band top, and pydefect 0.10.1 for the correction", "known_error": "Only two deep acceptors' levels were checked, which were 0.06 and 0.13 eV deeper than measured; it binds localised holes less deeply than our study in r²SCAN, by up to 2 eV in the widest gaps. Any check of this hybrid's levels against measurement, here or in the notes, used r²SCAN's step from the supercell's highest filled level to the valence-band top. None was repeated with the hybrid's own step, which is used here. That step is calculated in our DFT code, and is taken to be the same in VASP."}, "notes": ["Only the nearest neighbours are listed, so longer bonds may be left out.", "The remaining notes are on the crystal's structure and ground state.", "r²SCAN puts Cu's and Ag's filled d levels too high, so such a compound's gap is typically 0.6 to 1.1 eV too narrow, and can close."], "values": {"host_band_gap_eV": 1.21, "stable_charges": [0, -1], "further_charges_may_be_stable": true, "transition_levels": [{"charges": "0/-1", "above_valence_band_eV": 0.52, "below_conduction_band_eV": 0.69}]}, "structure": {"cell": {"a": 8.026, "b": 7.975, "c": 6.559, "beta": 125.86}, "sites": [["Cu", "4b", 0, 0.2242, 0], ["Hg", "2a", 0.4974, 0, 0.4831], ["Si", "2a", 0.9566, 0, 0.454], ["Te", "2a", 0.341, 0, 0.7563], ["S", "2a", 0.8876, 0, 0.7272], ["S", "4b", 0.348, 0.2834, 0.2122]], "relaxed_in": "r²SCAN", "starting_structure": "a calculated one from the Open Quantum Materials Database"}, "ground_state": {"method": "r²SCAN", "program": "our DFT code", "energy_above_hull_meV_per_atom": 91, "magnetic_order": "none"}, "notes_on_the_results": {"notes": ["Charges from +1 to −1 were calculated, in a supercell of 48 atoms whose images lie 10.3 Å apart. There, at one mean-value k-point, away from Γ, VASP relaxed ten defect structures with PBEsol, and then, with r²SCAN, the best at each charge that the defect held. A relaxation stops, often at its first step in the second functional, once it is predicted to gain under 4 meV more in the first or 8 meV in the second, and that gain is counted. One that runs out of steps may have up to 50 meV left. The size correction (after Kumagai and Oba) uses a static permittivity of 12 to 21 by axis. Of two sites it is on the one that is lowest at a charge of −1, by 0.13 eV in PBEsol. Its other charges were started only there, and on another site its levels may differ.", "VASP then ran HSE06 on three of the defect's structures and on the perfect cell, with the atoms held. Those are the states that were stable in r²SCAN or might become so, and the hybrid hasn't tested any other charge. The valence-band top is the perfect cell's highest level, moved by HSE06's own step from its k-point to the true top, and the gap of 1.2 eV is HSE06's by our DFT code. These values leave out spin–orbit coupling, which hardly changes the ground state's gap. The step from the perfect cell's highest filled level to the valence-band top is 0.20 eV, by two HSE06 runs in our DFT code on r²SCAN's structures: the perfect supercell at its one k-point, and the crystal's own cell on a k-mesh. Having only one k-point shifts that level, usually downwards through the exact exchange, and counting the step from it cancels that error.", "As the Fermi level rises through the gap, the defect's charge goes from 0 to −1. (0/−1) lies 0.52 eV above the valence-band top and 0.69 eV below the conduction-band bottom. No positive state was found to be stable in the gap (but no starting structure put a second hole into the first one's distortion).", "Counting from the valence-band top, the study from r²SCAN's energies, in the same gap, has (0/−1) at 0.58 eV. That study's energy at a charge of 0 isn't plain r²SCAN's, whose self-interaction tends to spread a carrier. The trapped hole's energy is taken from its orbital, as calculated in the same structure without that carrier.", "At a charge of −1, it has 1 Si at 1.68 Å, 2 Cu at 1.95 Å and 1 Hg at 2.26 Å, where S had 1 Si at 2.16 Å, 2 Cu at 2.31 Å and 1 Hg at 2.55 Å, and lies 0.3 Å off the site, and 2 Cu atoms have moved 0.8 to 0.9 Å towards the defect's site. At a charge of 0, with one unpaired electron and 67% of the atoms' spin on two Cu and one N, it has 1 Si at 1.70 Å, 2 Cu at 1.93 Å and 1 Hg at 2.31 Å, where S had 1 Si at 2.16 Å, 2 Cu at 2.31 Å and 1 Hg at 2.55 Å, and lies 0.3 Å off the site, and 2 Cu atoms have moved 0.8 to 0.9 Å towards the defect's site.", "With self-interaction taken out, the study in r²SCAN traps a hole 0.58 eV from the valence-band top, at a charge of 0. Methods can differ by half an eV or more on such a carrier, even on one structure."]}, "run_times": {"this_property": ["Our DFT code, r²SCAN single point (8 atoms, 60 k-points): 6 s on 4 vCPUs (AMD EPYC 9R45).", "Our DFT code, HSE06 single point with band energies (8 atoms, 80 k-points, bands at 2 k-points): 82 s on 16 vCPUs (Intel Xeon).", "Our DFT code, r²SCAN single point with band energies (8 atoms, 5×5×5 k-mesh, bands at 4 k-points): 12 s on 4 vCPUs (Intel Xeon).", "Our DFT code, r²SCAN DFPT Γ-point phonons, permittivity and Born charges with their ground state (8 atoms, 245 k-points, further k-points of its own for the field's response): 90 s on 16 vCPUs (AMD EPYC).", "pydefect, finite-size charge corrections, 17 runs: 2 to 3 s each on 4 vCPUs, summing to 35 s.", "Our DFT code, HSE06 single point of the perfect supercell for the step to the valence-band top (48 atoms, 1 k-point): 65 s on 16 vCPUs (Intel Xeon).", "Our DFT code, HSE06 single point with band edges for the step to the valence-band top (8 atoms, 125 k-points): 32 s on 16 vCPUs (Intel Xeon).", "Its runs, timed or not, include those on the perfect crystal, and the semilocal search for the defect's structures."]}}